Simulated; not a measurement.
{"formula": "LaNb7O19", "space_group": "P321", "property": "Seebeck coefficient against doping and temperature", "of": {"carriers": "electrons"}, "method": {"name": "Boltzmann equation at a constant relaxation time, on r²SCAN's bands with spin–orbit coupling", "program": "The DFT code and BoltzTraP2 26.3.1", "known_error": "In our only tests with gaps over 1 eV in r²SCAN, on three oxides and TiCoSb, whose gaps reach 2.2 eV, it fell short of all 14 measured coefficients, typically by a third. Our checks add no k-points between the lines that a note describes, so a value can occasionally be off by several times what they show, above all where many bands cross near an edge, as in a supercell."}, "notes": ["Each mass is that of one parabolic band with as many electrons and the same conductivity or Seebeck coefficient.", "The values without an axis are for grains of all orientations side by side.", "While one sign of carrier conducts, the coefficient depends on how the relaxation time changes with energy, and not on its length. The second set of values has scattering in proportion to the density of states, which in doped crystals missed measurements by more, nearly always falling short, and sometimes had the wrong sign.", "The highest power factor is sought among the dopings of 10¹⁷ to 10²¹ per cm³ that give the coefficient the carriers' own sign, and leave the Fermi level within 0.5 eV of the gap.", "Doping only moves the Fermi level in the static crystal's bands, which is crude at 10²¹ per cm³. Phonon drag and polarons are left out, and whether the crystal can be so doped or so heated isn't calculated.", "The remaining notes are on the crystal's structure and ground state.", "The gap in r²SCAN is typically 20 to 30% too narrow, by our tests."], "structure": {"cell": {"a": 6.255, "c": 20.11}, "sites": [["La", "2d", "1/3", "2/3", 0.1537], ["Nb", "2d", "1/3", "2/3", 0.8414], ["Nb", "3e", 0.6448, 0, 0], ["Nb", "3f", 0.359, 0, 0.5], ["Nb", "6g", 0.0004, 0.359, 0.3124], ["O", "2d", "1/3", "2/3", 0.0226], ["O", "2d", "1/3", "2/3", 0.2854], ["O", "2d", "1/3", "2/3", 0.511], ["O", "2d", "1/3", "2/3", 0.6821], ["O", "3e", 0.2429, 0, 0], ["O", "3f", 0.757, 0, 0.5], ["O", "6g", -0.0002, 0.7546, 0.6927], ["O", "6g", 0.0347, 0.4133, 0.4032], ["O", "6g", 0.0537, 0.4287, 0.7907], ["O", "6g", 0.0575, 0.6206, 0.9058]], "relaxed_in": "r²SCAN", "starting_structure": "a measured one from the Crystallography Open Database"}, "values": {"net_doping_per_cm3": [1e+18, 1e+19, 1e+20, 1e+21], "seebeck_coefficient_microvolt_per_K": {"300 K": [-648, -450, -251, -47], "600 K": [-687, -488, -289, -83], "900 K": [-714, -516, -317, -117]}, "seebeck_coefficient_with_scattering_by_density_of_states_microvolt_per_K": {"300 K": [-656, -458, -262, -86], "600 K": [-705, -507, -308, -96], "900 K": [-721, -522, -322, -111]}, "seebeck_coefficient_by_axis_microvolt_per_K": {"a": {"300 K": [-648, -449, -250, -48], "600 K": [-686, -488, -288, -80], "900 K": [-711, -512, -313, -111]}, "c": {"300 K": [-669, -470, -267, null], "600 K": [null, null, null, null], "900 K": [null, null, null, null]}}, "conductivity_over_relaxation_time_1e18_per_ohm_m_s": {"300 K": [0.0087, 0.086, 0.84, 5.8], "600 K": [0.0063, 0.063, 0.61, 4.7], "900 K": [0.005, 0.05, 0.49, 3.9]}, "conductivity_over_relaxation_time_by_axis_1e18_per_ohm_m_s": {"a": {"300 K": [0.013, 0.13, 1.2, 8.4], "600 K": [0.0092, 0.091, 0.89, 6.8], "900 K": [0.0072, 0.072, 0.7, 5.6]}, "c": {"300 K": [0.00067, 0.0067, 0.068, null], "600 K": [null, null, null, null], "900 K": [null, null, null, null]}}, "fermi_level_above_the_conduction_band_bottom_eV": {"300 K": [-0.15, -0.09, -0.03, 0.07], "600 K": [-0.34, -0.22, -0.1, 0.06], "900 K": [-0.54, -0.36, -0.18, 0.04]}, "conductivity_mass_in_electron_masses": {"300 K": [3.3, 3.3, 3.4, 4.9], "600 K": [4.5, 4.5, 4.6, 6.0], "900 K": [5.6, 5.7, 5.8, 7.2]}, "seebeck_mass_in_electron_masses": {"300 K": [3.3, 3.3, 3.2, 1.6], "600 K": [2.2, 2.2, 2.2, 1.4], "900 K": [1.8, 1.8, 1.8, 1.5]}, "highest_power_factor_over_relaxation_time_1e10_W_per_m_K2_s": {"300 K": 5.8, "600 K": 6.4, "900 K": 7.0}, "doping_at_that_power_factor_per_cm3": {"300 K": 2e+20, "600 K": 3e+20, "900 K": 4e+20}, "seebeck_coefficient_at_that_power_factor_microvolt_per_K": {"300 K": -190, "600 K": -194, "900 K": -193}, "gap_of_these_bands_eV": 2.6}, "ground_state": {"method": "r²SCAN", "program": "dft", "energy_above_hull_meV_per_atom": 0, "magnetic_order": "none"}, "notes_on_the_results": {"notes": ["The bands have a gap of 2.60 eV, against a gap of 2.64 eV without spin–orbit coupling. r²SCAN puts empty f bands too low and filled ones too high, so these results would be unreliable if the narrow f bands of La lay near a band edge, which this calculation doesn't tell.", "The sums count the calculated bands' states within 1.2 eV of the band edges, with BoltzTraP2's limit on the Fermi function's argument (fd._FD_XMAX) set to 60. For the second set, our script finds the mean squared velocity at each energy in bins of 0.005 meV, on up to eight randomly shifted k-meshes.", "BoltzTraP2 interpolated the bands from 132 k-points that symmetry leaves distinct, and misses further points near the edges by about 4 meV. The crystal's lattice planes lie up to 20.1 Å apart, so each k-point near a band edge was put on a line of 16 across the zone, at right angles to those planes. As a check, the sums were repeated with lines of half as many, and with a Fourier series that is smoother from one line to the next, each time with other random shifts. That changes the given tables of Seebeck coefficients and conductivities by 5% or less, with a coefficient's size taken as at least 86 μV/K and at most 500. Any that it changes by over 5%, or doesn't give, is null, as is an axis's coefficient wherever its conductivity is. So is any mass or power factor that rests on one, or itself changes by over 10%, or whose best doping isn't settled."]}, "run_times": {"this_property": ["r²SCAN+SOC single point with band energies, 2 runs (54 atoms, 36 k-points): 79 s (bands at 14 k-points) and 2.5 min (bands at 54 k-points) on 16 vCPUs (AMD EPYC).", "r²SCAN+SOC single point with band energies, 2 runs (54 atoms, 36 k-points, bands at 55 k-points): 3.7 to 4.6 min each on 16 vCPUs (Intel Xeon).", "BoltzTraP2, band interpolation and Boltzmann transport, 3 runs (54 atoms, 72 bands): from 35 s (68 irreducible k-points) to 1.8 min (132 irreducible k-points) on 4 vCPUs (Intel Xeon), summing to 3.6 min.", "Together these used 3.5 vCPU-hours."]}}